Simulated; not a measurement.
{"formula": "AuBe12", "space_group": "I4/mmm", "property": "surface energy and work function", "of": {"face": "(1 1 0)", "termination": "half a plane of Be, with 2 Be at 0.77 Å and 2 Be at 1.38 Å beneath it as cut"}, "method": {"name": "r²SCAN on a slab", "program": "dft", "known_error": "In our r²SCAN tests, work functions were 0.2 eV too low on average and up to 0.7 (37 faces of 16 crystals), and five elements' mean surface energies within 21% of measurement; compounds' are untested."}, "notes": ["The surface stress is rough: in our test on one face of a metal, it went from 0.8 to 1.9 N/m with the mesh and the thickness.", "The cut leaves half of one plane on each side, and a face that ends in a whole plane can have very different values.", "The cut breaks 81.6 Be–Be (2.12 to 2.62 Å) and 9.1 Au–Be (2.80 Å) bonds per nm², for the two new faces together.", "The slab is bare and stoichiometric. A learned potential (PET-OMat) chose its cut and starting positions, from which r²SCAN relaxed it. A reconstruction may have been missed, and no other thickness was tried.", "The values leave out spin–orbit coupling."], "caution": "Some of these results are doubtful; see the notes after them.", "structure": {"cell": {"a": 7.322, "c": 4.26}, "sites": [["Au", "2a", 0, 0, 0], ["Be", "8f", 0.25, 0.25, 0.25], ["Be", "8i", 0.352, 0, 0], ["Be", "8j", 0.2661, 0.5, 0]], "relaxed_in": "r²SCAN", "starting_structure": "a calculated one from the Materials Project", "slab": {"atoms": 52, "thickness_A": 10.4, "surface_cell": {"a": 4.26, "b": 10.35, "gamma": 90.0}}}, "values": {"surface_energy_J_per_m2": 1.67, "work_function_eV": 4.5, "tensile_surface_stress_averaged_over_directions_N_per_m": 2.6, "outer_atoms_move_out_from_slab_middle_A": {"Be": -0.19}}, "ground_state": {"method": "r²SCAN", "program": "dft", "energy_above_hull_meV_per_atom": 128, "magnetic_order": "none"}, "notes_on_the_results": {"notes": ["Relaxing moves Au atoms by up to 1.8 Å, so the values are of a face that has rearranged, and may no longer end as it was cut.", "Another cut of this face gives 1.56 J/m², as the mean of its two sides."]}, "run_times": {"this_property": ["The learned potential PET-OMat, first guess at the structure, which DFT may not use (13 atoms): 8 s on 4 vCPUs (Intel Xeon).", "The learned potential PET-OMat, screening and relaxations of candidate slabs, 3 runs (at most 112 atoms): from 2.2 min (1 face) to 4.9 min (12 faces) on 16 vCPUs, summing to 10 min.", "r²SCAN relaxation in a fixed cell, 4 runs (cell with vacuum): from 18 s (39 atoms, 45 k-points, 6 steps) to 37 s (39 atoms, 49 k-points, 6 steps) on 16 vCPUs, summing to 1.9 min.", "r²SCAN single point, 8 runs: from 7 s (13 atoms, 1,800 k-points) to 53 s (39 atoms, 100 k-points, cell with vacuum) on 16 vCPUs, summing to 2.9 min.", "Together these used 4.0 vCPU-hours.", "These runs were for 4 cuts of its faces together."]}}